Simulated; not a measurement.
{"formula": "BaCoP", "space_group": "P2_1/c", "property": "relaxed structure and formation energy", "method": {"name": "r²SCAN", "program": "dft", "known_error": "On compounds other than oxides and halides in our tests, it missed measured formation enthalpies by 0.06 eV per atom and volumes by 1.6% on average. Its competing phases and elements may have used any of our builds. Put on one zero, their energies agreed within 0.13 meV per atom in nine of ten, but about one magnetic run in fifty ended in another state."}, "notes": ["A learned potential took the relaxation's first steps, and DFT finished it. No distortion of lower symmetry was looked for, except any that an order of spins or orbitals brings, so the crystal may be unstable against one.", "The hull is built from a list of measured and predicted phases of these elements, in the same method. Most of those were relaxed by a learned potential and then loosely by DFT, which in a few left the potential's cell as it was.", "In our tests the cohesive energies of 22 transition metals missed by 0.4 eV per atom on average, and a compound carries its elements' errors in proportion.", "The formation energy is relative to bcc Ba, ferromagnetic fcc Co (lower in r²SCAN than its usual form) and black P (measured enthalpies usually start from red P or else from white P, which lies higher).", "r²SCAN puts the magnetic metals Cr, Fe and Co too low in energy beside many of their compounds, so one that has been made can seem unstable, most of all where that element is among its competing phases. In our tests, the formation energies of CoSb, Co₂P, Zr₂Co, HfCo₂, FeGe, FeSi and Cr₃Si lay about 0.1 to 0.2 eV per atom above measured ones, but those of Pt's alloys with Cr or Fe (CrPt₃, FePt, FePt₃ and Fe₃Pt) lay about as far below.", "Its gap is called direct or indirect in the zone of the magnetic cell, which is twice as large as the crystal's primitive cell and folds its bands.", "r²SCAN's large moments can open a gap in a chalcogenide or pnictide of Fe, Co or Ni that is really a metal, as FeSe is, though a real gap may also be over twice as wide.", "r²SCAN can choose the wrong magnetic order, or give one to a crystal that really has none."], "structure": {"cell": {"a": 3.984, "b": 9.628, "c": 7.378, "beta": 92.33}, "sites": [["Ba", "4e", 0.2235, 0.1971, 0.0049], ["Co", "4e", 0.2391, 0.517, 0.8972], ["P", "4e", 0.2677, 0.5454, 0.1943]], "relaxed_in": "r²SCAN", "before_relaxation": {"source": "a calculated one from the Alexandria database", "space_group": "Pnma", "cell": {"a": 7.439, "b": 4.007, "c": 9.599}, "sites": [["Ba", "4c", 0.0174, 0.25, 0.199], ["Co", "4c", 0.3948, 0.25, 0.9773], ["P", "4c", 0.1905, 0.25, 0.5335]]}}, "values": {"formation_energy_eV_per_atom": -0.753, "energy_above_hull_meV_per_atom": 123, "cohesive_energy_eV_per_atom": 4.14, "band_gap_eV": 0.08, "gap_is_direct": false, "least_direct_gap_eV": 0.11, "density_g_per_cm3": 5.34, "volume_Å3_per_atom": 23.57, "magnetic_order": "antiferromagnetic", "kind_of_order_is_decided_in_this_method": true, "net_moment_μB_per_formula_unit": 0.0, "dimensions_of_bonding": 3, "is_polar": false, "nearest_neighbours_Å": {"Co–P": 2.19, "Ba–Co": 3.18}, "neighbours": {"Ba": "5 Co at 3.18 to 3.84 Å, 6 P at 3.28 to 3.63 Å and 4 Ba (2 at 3.83 and 2 at 3.98 Å)", "Co": "3 P (2 at 2.19 and 1 at 2.21 Å), 2 Co at 2.51 and 2.54 Å and 5 Ba at 3.18 to 3.84 Å", "P": "3 Co (2 at 2.19 and 1 at 2.21 Å) and 6 Ba at 3.28 to 3.63 Å"}, "lowest_mixture_of_other_formulas": [{"formula": "Ba3P2", "space_group": "I-42d", "share_of_atoms": 0.417, "formation_energy_eV_per_atom": -1.243, "structure_is_from": "the Materials Project"}, {"formula": "BaCo2P2", "space_group": "I4/mmm", "share_of_atoms": 0.417, "formation_energy_eV_per_atom": -0.859, "structure_is_by_analogy": true}, {"formula": "Co", "share_of_atoms": 0.167}], "energy_above_that_mixture_meV_per_atom": 123}, "notes_on_the_results": {"notes": ["The crystal's relaxation began in space group Pnma with 12 atoms in the primitive cell, and didn't keep that symmetry.", "Through its 6 P, Ba shares faces with 2 Ba and 1 Co, edges with 6 Ba and 3 Co, and corners with 12 Ba (Ba–P–Ba 107 to 146°) and 9 Co. Through its 3 P, Co shares a face with 1 Ba, edges with 3 Ba and 2 Co, and corners with 9 Ba and 2 Co (Co–P–Co 131°).", "Another structure of this formula, one from OQMD in space group Cmce, lies 84 meV per atom below the crystal. That structure has a formation energy of −0.837 eV per atom and 22.6 Å³ per atom, and is listed with 12 atoms in its primitive cell. On its own mesh of k-points, that structure's gap is zero in r²SCAN (a full calculation may find another magnetic order, and a gap that differs by about 1 eV)."]}, "run_times": {"relaxation_and_ground_state": ["The learned potential PET-OMat, first guess at the structure, which DFT may not use (12 atoms): 9 s on 4 vCPUs (AMD EPYC).", "r²SCAN single point, 7 runs (12 atoms): from 24 s (168 k-points, light settings) to 42 s (36 k-points, spin-polarised) on 4 vCPUs (Intel Xeon), summing to 3.4 min.", "r²SCAN single point, 29 runs: from 11 s (12 atoms, 168 k-points, spin-polarised, light settings) to 69 s (24 atoms, 160 k-points, spin-polarised) on 16 vCPUs (Intel Xeon), summing to 16 min.", "r²SCAN relaxation, 4 runs: from 19 s (12 atoms, 144 k-points, 6 steps) to 2.2 min (24 atoms, 72 k-points, spin-polarised, 10 steps) on 16 vCPUs (Intel Xeon), summing to 5.1 min.", "r²SCAN single point with band energies, 4 runs (24 atoms, 160 k-points, spin-polarised): from 81 s (bands at 15 k-points) to 2.0 min (bands at 32 k-points) on 16 vCPUs (Intel Xeon), summing to 6.5 min.", "Together these used 7.7 vCPU-hours."]}}